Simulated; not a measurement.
{"formula": "ZrOTe", "space_group": "P4/nmm", "property": "point defect", "of": {"defect": "interstitial Te"}, "method": {"name": "r²SCAN+rVV10 supercell at one k-point, searched from several starting structures in PBEsol, relaxed in VASP, given its energies by single points in our DFT code, corrected for its size, and set against HSE06's band edges", "program": "VASP 6.6.1 for the supercells' structures, with our DFT code for their energies, our DFT code for the band edges and the permittivity, and pydefect 0.10.1 for the correction", "known_error": "This sort of defect wasn't checked systematically, but donors' levels deeper than 0.1 eV were 0.4 eV from measured ones on average, and anion vacancies' 0.6 eV; formation energies were 0.5 eV off for Schottky and Frenkel pairs, nearly all in halides, and a like calculation of neutral oxygen vacancies was 0.8 eV off. All those tests but the oxygen vacancies' had VASP's energies for the supercells, and not our DFT code's. The cells weren't relaxed again in our DFT code, which would usually change the energies only slightly."}, "notes": ["Charges from +2 to −2 were calculated, in a supercell of 48 atoms whose images lie 10.3 Å apart. There, at one mean-value k-point, away from Γ, VASP relaxed 21 defect structures with PBEsol, and then, with r²SCAN+rVV10, the best at each charge that the defect held. A relaxation stops, often at its first step in the second functional, once it is predicted to gain under 4 meV more in the first or 8 meV in the second, and that gain is counted. One that runs out of steps may have up to 50 meV left. The size correction (after Kumagai and Oba) uses a static permittivity of 11 to 24 by axis.", "Only its likeliest places were calculated, so a lower one may have been missed. Only the nearest neighbours are listed, so longer bonds may be left out.", "The remaining notes are on the crystal's structure and ground state.", "With spin–orbit coupling a gap in r²SCAN+rVV10 is usually too narrow, so it needn't be nearer the real one than the gap without."], "caution": "Some of these results are doubtful; see the notes after them.", "values": {"host_band_gap_eV": 1.29, "stable_charges": [2, 1, 0], "transition_levels": [{"charges": "+2/+1", "above_valence_band_eV": 1.12, "below_conduction_band_eV": 0.17, "kind": "shallow donor"}, {"charges": "+1/0", "above_valence_band_eV": 1.25, "below_conduction_band_eV": 0.04, "kind": "shallow donor"}], "formation_energy_with_fermi_level_at_valence_band_top_eV": {"+2": -0.06, "+1": 1.07, "0": 2.31}, "formation_energy_with_fermi_level_in_mid_gap_eV": 1.24, "growth_for_these_energies": {"favours_the_defect": "most", "chemical_potentials_from_elements_at_0_K_eV": {"Te": -0.15}, "in_equilibrium_with": ["the phases into which the crystal would decompose, in its place", "solid ZrTe₂ from the Materials Project", "solid ZrTe₃ from the Materials Project"]}, "opposite_growth": {"chemical_potentials_from_elements_at_0_K_eV": {"Te": -0.91}, "in_equilibrium_with": ["the phases into which the crystal would decompose, in its place", "solid ZrTe₂ from the Materials Project", "solid Zr₅Te₈ (structure by analogy)"], "adds_to_formation_energy_eV": 0.76}}, "structure": {"origin_choice": 2, "cell": {"a": 3.646, "c": 8.987}, "sites": [["Zr", "2c", 0.25, 0.25, 0.1334], ["O", "2a", 0.75, 0.25, 0], ["Te", "2c", 0.25, 0.25, 0.6818]], "relaxed_in": "r²SCAN+rVV10", "starting_structure": "a calculated one from the Alexandria database"}, "ground_state": {"method": "r²SCAN+rVV10", "program": "our DFT code", "energy_above_hull_meV_per_atom": 21, "magnetic_order": "none"}, "notes_on_the_results": {"notes": ["Aligned by the mean electrostatic potential, HSE06's valence-band top lies 0.21 eV below r²SCAN+rVV10's, and its conduction-band bottom 0.25 eV above r²SCAN+rVV10's, whose gap is 0.84 eV with the supercell's settings. These values leave out spin–orbit coupling, which narrows the ground state's gap by 0.23 eV. Unless it is said below, a deep level stays put while those edges move, so its depth changes by that edge's shift.", "The formation energies and levels are from single points in our DFT code with r²SCAN+rVV10, at the same k-point, on the structures that VASP relaxed: the perfect cell's and the defect's at charges of +2 and 0. The elements' energies are our DFT code's too, as the chemical potentials are. The structures, the spins, the orbitals that decide which states count and the band masses are VASP's. So are r²SCAN's own gap and band edges above.", "The level (+2/+1) is shallow: no deeper state of its electron was found by a search that began in PBEsol, and a hydrogen-like model with a calculated band mass of 1.1 free-electron masses binds it by roughly 0.17 eV. The level (+1/0) is shallow: no deeper state of its electron was found by a search that began in PBEsol, and a hydrogen-like model with a calculated band mass of 1.1 free-electron masses binds it by roughly 0.042 eV.", "At a charge of +2, it has 4 Te at 2.87 to 3.42 Å, 2 Zr at 2.91 Å and 1 O at 3.29 Å, and one Te atom has moved 1.3 Å away from it.", "At a charge of 0 it or the atoms near it can rearrange, but the best such structure that was found misses being stable by 0.10 eV where it comes nearest: it has 2 Te at 2.74 to 2.84 Å and 2 Zr at 2.89 Å, and one Te atom has moved 1.4 Å away from it.", "These energies put the crystal 21 meV per atom above its competing phases of other formulas, which is within the functional's error, so it is taken as level with them, which narrows the chemical potentials' range or fixes them. From its element at 0 K, whatever else that would form, it costs 0.15 eV less.", "At a charge of +2 and 0 at least one starting structure didn't settle, or rearranged the whole cell, and is left out.", "O₂ is taken as no richer than at 1000 K and 1 bar, and all else is at 0 K. With the Fermi level less than 0.03 eV above the valence-band top its energy is below zero, so it would form until it had pushed the Fermi level back.", "The remaining notes are on the crystal's structure and ground state.", "At its size, the gap in r²SCAN+rVV10 is typically 20 to 40% too narrow, by our tests, and can be under half the real one."]}, "run_times": {"this_property": ["Our DFT code, r²SCAN single point, 2 runs (6 atoms): 6 s (100 k-points) and 6 s (294 k-points) on 4 vCPUs (AMD EPYC).", "Our DFT code, r²SCAN single point with band energies, 2 runs (6 atoms, 196 k-points): 7 s (bands at 17 k-points) and 11 s (bands at 123 k-points) on 4 vCPUs (AMD EPYC).", "Our DFT code, HSE06 single point with band energies (6 atoms, 128 k-points, bands at 2 k-points): 37 s on 16 vCPUs (Intel Xeon).", "Our DFT code, r²SCAN single point with band energies (6 atoms, 144 k-points, bands at 4 k-points): 7 s on 4 vCPUs (Intel Xeon).", "Our DFT code, r²SCAN DFPT Γ-point phonons, permittivity and Born charges with their ground state (6 atoms, 196 k-points, 1,176-point k-mesh for the density and further k-points of its own for the field's response): 56 s on 16 vCPUs (Intel Xeon).", "pydefect, finite-size charge corrections, 15 runs: 2 to 3 s each on 4 vCPUs, summing to 35 s.", "Our DFT code, r²SCAN+rVV10 single point, 3 runs (1 k-point): from 22 s (49 atoms) to 52 s (48 atoms) on 4 vCPUs (Intel Xeon), summing to 98 s.", "Our DFT code, r²SCAN+rVV10 single point with band energies (6 atoms, 144 k-points, bands at 4 k-points): 14 s on 4 vCPUs (Intel Xeon).", "Its runs, timed or not, include those on the perfect crystal, and any on an element, but not those behind its hull of competing phases."]}}